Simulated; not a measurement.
{"formula": "ZnIn4Ga", "space_group": "I422", "property": "Bader charges", "method": {"name": "r²SCAN, with Bader's analysis of the density", "program": "our DFT code", "known_error": "In our tests on over 100 crystals, our DFT code's and VASP's mean charges of an element differed by 0.01 e in the median, and by about 0.3 e at most, in perchlorates, where our DFT code's match a calculation with all the electrons."}, "notes": ["A Bader charge is not an oxidation state: in a salt it's usually smaller, and in an alloy it also counts how the atoms share the space.", "Our own script averages the atoms' charges, and gives any maximum of the density on a bond between two like atoms of a non-metal or metalloid to those atoms.", "Electrons between the atoms, as in an electride, count as an atom's unless the density has a maximum there."], "values": {"mean_charges_e": {"Zn": -0.14, "In": 0.1, "Ga": -0.28}, "mean_basin_volumes_Å3": {"Zn": 17.9, "In": 25.0, "Ga": 20.0}}, "structure": {"cell": {"a": 7.047, "c": 5.557}, "sites": [["Zn", "2a", 0, 0, 0], ["In", "8j", 0.1552, 0.6552, 0.25], ["Ga", "2b", 0, 0, 0.5]], "relaxed_in": "r²SCAN", "starting_structure": "a calculated one from the Alexandria database"}, "ground_state": {"method": "r²SCAN", "program": "our DFT code", "energy_above_hull_meV_per_atom": 59, "magnetic_order": "none"}, "run_times": {"this_property": ["Our DFT code, r²SCAN single point with Bader charges (6 atoms, 9×9×9 k-mesh): 20 s on 4 vCPUs (AMD EPYC)."]}}